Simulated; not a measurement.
{"formula": "Sc4As3S", "space_group": "Cmmm", "property": "plasma frequency and Fermi velocity", "method": {"name": "r²SCAN", "program": "The DFT code and BoltzTraP2 26.3.1", "known_error": "In our tests on 28 metals, its plasma frequencies missed the measured ones by 13% in the median and were mostly too high, most of all in the magnets Fe and FeSn, at 1.7 and 2.6 times the measured."}, "notes": ["BoltzTraP2 interpolated the bands from 553 irreducible k-points. The sums over the Fermi surface are at 300 K, without spin–orbit coupling. The plasma frequency is Drude's, unscreened. All electrons are taken to have one mean free path λ, which isn't calculated. Correlations that make electrons heavier are left out."], "values": {"plasma_frequency_eV": 3.9, "rms_fermi_velocity_1e5_m_per_s": 6.99, "resistivity_times_mean_free_path_1e-16_ohm_m2": 22.7, "lowest_plasma_frequency_eV": 3.87, "highest_plasma_frequency_eV": 3.92, "resistivity_times_mean_free_path_along_best_axis_1e-16_ohm_m2": 22.4, "resistivity_times_mean_free_path_along_worst_axis_1e-16_ohm_m2": 23.1}, "structure": {"cell": {"a": 7.663, "b": 10.818, "c": 3.827}, "sites": [["Sc", "4g", 0.2505, 0, 0], ["Sc", "4j", 0, 0.2499, 0.5], ["As", "2c", 0.5, 0, 0.5], ["As", "4e", 0.25, 0.25, 0], ["S", "2d", 0, 0, 0.5]], "relaxed_in": "r²SCAN", "starting_structure": "a calculated one from the Alexandria database"}, "ground_state": {"method": "r²SCAN", "program": "dft", "energy_above_hull_meV_per_atom": 3, "magnetic_order": "none"}, "notes_on_the_results": {"notes": ["The plasma frequency is 3.92 eV along c, 3.90 along b and 3.87 along a, with a root mean square of 3.90.", "The resistivity times λ is 22.4 × 10⁻¹⁶ Ω m² along c, 22.7 along a and 23.1 along b, with a harmonic mean of 22.7."]}, "run_times": {"this_property": ["r²SCAN single point with band energies, 5 runs (8 atoms, 250 k-points): from 17 s (bands at 320 k-points) to 59 s (bands at 230 k-points) on 4 vCPUs, summing to 2.6 min.", "BoltzTraP2, band interpolation and Boltzmann transport, 3 runs (8 atoms, 6 bands): from 5 s (88 irreducible k-points) to 5 s (553 irreducible k-points) on 4 vCPUs (Intel Xeon), summing to 15 s.", "Together these used 11 vCPU-minutes."]}}